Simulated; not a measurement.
{"formula": "Al2O3", "crystal": "Al2O3", "space_group": "R-3c", "property": "how much a point defect lowers the lattice thermal conductivity", "of": {"defect": "Ag on Al's site", "site": "12c (0, 0, 0.1482)", "charge": -2, "unpaired_electrons": 0, "guest's_distance_from_that_site_in_r²SCAN_Å": 0.52, "masses_amu": {"Ag": 107.9, "Al": 27.0}, "1e20_per_cm3_as_percent_of_the_atoms": 0.085}, "series": ["Defects on Al's site in Al2O3, at a charge of −2, as scatterers of heat", "Ag on Al's site in Al2O3, at each charge, as a scatterer of heat", "Ag on Al's site in different crystals, at a charge of −2, as a scatterer of heat"], "method": {"programs": "VASP 6.6.1 for the forces, phono3py 4.13 for three-phonon scattering and the Boltzmann equation, FourPhonon 1.3 for four-phonon scattering, and our own scripts for the sum over the three lowest branches, isotope scattering (by Tamura's formula), relaxations, force constants and T-matrix", "steps": ["The defect's spin and starting structure were taken from a separate search of ours in VASP, among several structures. By that search's energies in r²SCAN, set against HSE06's band edges, this is its stable charge for Fermi levels from 4.05 to 8.11 eV above the valence-band top, in a gap of 8.11 eV.", "It was relaxed in r²SCAN in supercells of 80 and 160 sites, and from r²SCAN's structure in HSE06 and in PBEsol in 80, each at that method's own lattice constants, in a uniform background charge. Its distances and stretching constants are given for the large supercell in r²SCAN, and for the small one in the other two.", "In each of those, force constants were calculated for the guest and its first neighbours, and for any far-moved or spin-bearing atoms and their neighbours, by moves of ±0.02 Å, with symmetry used for equivalent atoms. In r²SCAN's small supercell that was done for the nearest 17 atoms, out to about the second neighbours, and every method takes the outer ones' part from there. HSE06 and PBEsol take the change from the small supercell to the large one from r²SCAN. Further out, to about 8 Å, the change in the force constants comes from the defect's strain and the pure crystal's third-order constants.", "Each phonon's rate of scattering is the T-matrix's, which holds to all orders for one defect in an endless crystal (after Mingo and others, 2010). It's averaged over the defect's orientations, multiplied by the concentration, and added to the phonon's other rates. A rate that is given for a frequency is a weighted mean over the phonons within about 12% of it, each scaled to it as the fourth power (or within about 20% and as the square, for the pure crystal's). So near a sharp resonance it can be far from the rate at that very frequency. Mass and bonds interfere, so their separate parts don't add up to the whole. A resonance here is a frequency at which one scattering channel's phase shift rises through an odd multiple of π/2, where that channel scatters as strongly as it can. It may be sharp or very broad, and is counted only if the shift goes on by at least 0.1π before it falls back. The shifts are found with the crystal's spectrum smoothed over about 0.2% of its highest frequency, so a resonance that needs a sharper feature of that spectrum, such as a flat band's edge, isn't counted. In 200 tests on coarser grids of frequencies and wavevectors, 96% gave the same result within 3%. In the others the lowest resonance moved by up to 60%, or was found on only one grid.", "The pure crystal was relaxed in each method, at 0 K and with no thermal expansion. HSE06's was relaxed in r²SCAN with the hybrid's change in the forces and stress added, as found in a supercell of 80 atoms.", "Its harmonic force constants come from moving each atom by ±0.02 Å, in r²SCAN in a supercell of 160 atoms. HSE06's and PBEsol's are those, plus the method's own difference from r²SCAN in 80 atoms. Each supercell has one k-point, away from Γ, and a cutoff of 420 eV. The dipoles' long-range part has VASP's Born charges in PBEsol, and the electronic permittivity in r²SCAN from our DFT code. It's multiplied by 1.01 in HSE06 and 0.92 in PBEsol, as fitted to their distant force constants.", "Its third- and fourth-order constants were fitted to the forces in small, randomly shaken supercells, in r²SCAN and in PBEsol. HSE06 has no fit of its own. It takes r²SCAN's, with the third order multiplied by 0.99, the ratio of the two methods' cubic forces in one shaken supercell.", "The conductivity is the lattice's alone, with three-phonon, four-phonon and natural isotope scattering, and is a mean over directions unless one is named. Relaxation times were summed over a mesh of 2,535 wavevectors, except in the three lowest branches, which our own script summed over 6,000 distinct ones that crowd towards Γ. There the three- and four-phonon rates are interpolated, with the three-phonon ones near Γ calculated on meshes two and four times as fine. For longer waves than were calculated, both are taken to fall as the square of the frequency. What the full solution of the Boltzmann equation adds to the relaxation times' result was taken from a mesh of 441 wavevectors, and the tunnelling between branches was added."], "known_error": "This method missed our pass mark against measurements at 300 K. For 11 impurities that give few free carriers, r²SCAN's added thermal resistivity is typically off by a factor of 1.6, either way, where the mark was 1.5. The worst three are off by 2.5 to 3, and the conductivity itself typically by 22%. Of 21 pairs of their samples that differ clearly, 15 are in the right order. A twelfth impurity gave no result. No oxide is in that check. It's much worse for dopants that give free carriers. For five in Si, 3C-SiC and GaN, the measured added resistivity is typically four times r²SCAN's, and can be far more, probably because the carriers' own scattering is left out. So these values aren't those of a crystal with that many free carriers. The change in the force constants is cut off beyond the nearest atoms, in every method alike. Against r²SCAN's own forces for a frozen sound wave, on ten dopants, that put the bonds' part of the scattering off by about 10% in the middle of the acoustic band, and by a typical factor of 1.5 (2.7 at worst) at the lowest frequencies tested, either way. Against published calculations of 12 defects, r²SCAN's added resistivity is within 40% for nine. For three shallow dopants it's about two to four times smaller than theirs, which we haven't explained."}, "results": {"r²SCAN": {"mean_conductivity_at_300_K_without_free_carriers_W_per_m_K": {"pure": 38.8, "1e17 per cm³": 38.8, "1e18 per cm³": 38.5, "1e19 per cm³": 36.1, "1e20 per cm³": 25.8, "1e21 per cm³": 11.5}, "defects_per_cm3_that_lower_it_by": {"a tenth": 1.5e+19, "half": 2.5e+20}, "with_1e20_defects_per_cm3": {"fall_at_300_K_percent": 34, "added_thermal_resistivity_at_300_K_m_K_per_kW": 13, "conductivity_at_300_K_with_part_of_the_scattering_W_per_m_K": {"the change of mass alone": 30.4, "the change of the bonds alone": 29.7}, "other_conductivities_W_per_m_K": {"across c, at 300 K": {"pure": 38.9, "with_defects": 26.1}, "along c, at 300 K": {"pure": 38.7, "with_defects": 25.3}, "at 200 K": {"pure": 76.0, "with_defects": 39.9}, "at 400 K": {"pure": 26.5, "with_defects": 19.7}, "at 600 K": {"pure": 16.7, "with_defects": 13.8}, "with boundaries that limit free paths to 20 nm, at 300 K": {"pure": 13.3, "with_defects": 10.4}, "with boundaries that limit free paths to 100 nm, at 300 K": {"pure": 22.5, "with_defects": 15.5}, "with boundaries that limit free paths to 1000 nm, at 300 K": {"pure": 32.2, "with_defects": 20.6}}, "below_which_half_of_the_heat_is_carried_by_relaxation_times_at_300_K": {"frequency_THz": {"pure": 5.1}, "free_path_nm": {"pure": 53}}, "mean_scattering_rates_of_phonons_at_300_K_per_ns": {"2 THz": {"by_the_defects": 4.1, "by_their_mass_alone": 0.84, "by_their_bonds_alone": 1.1, "in_the_pure_crystal": 33}, "3 THz": {"by_the_defects": 110, "by_their_mass_alone": 6.9, "by_their_bonds_alone": 5.8, "in_the_pure_crystal": 75}, "4 THz": {"by_the_defects": 370, "by_their_mass_alone": 53, "by_their_bonds_alone": 24, "in_the_pure_crystal": 130}, "6 THz": {"by_the_defects": 110, "by_their_mass_alone": 180, "by_their_bonds_alone": 150, "in_the_pure_crystal": 260}, "8 THz": {"by_the_defects": 170, "by_their_mass_alone": 81, "by_their_bonds_alone": 190, "in_the_pure_crystal": 360}, "12 THz": {"by_the_defects": 220, "by_their_mass_alone": 42, "by_their_bonds_alone": 210, "in_the_pure_crystal": 350}}}, "lowest_resonance": {"frequency_THz": 2.7}, "the_guest's_neighbours": [{"to": "3 O", "distance_Å": 2.08, "stretching_constant_eV_per_Å2": 11.2}, {"to": "3 O", "distance_Å": 2.53, "stretching_constant_eV_per_Å2": 2.2}], "Al's_neighbours_in_the_pure_crystal": [{"to": "3 O", "distance_Å": 1.85, "stretching_constant_eV_per_Å2": 6.7}, {"to": "3 O", "distance_Å": 1.97, "stretching_constant_eV_per_Å2": 1.5}], "principal_stiffnesses_against_moving_that_atom_alone_eV_per_Å2": {"Ag": [5.5, 19.1, 19.1], "Al in the pure crystal": [20.3, 23.0, 23.0]}}, "HSE06": {"mean_conductivity_at_300_K_without_free_carriers_W_per_m_K": {"pure": 36.7, "1e17 per cm³": 36.6, "1e18 per cm³": 36.3, "1e19 per cm³": 34.2, "1e20 per cm³": 24.8, "1e21 per cm³": 11.2}, "defects_per_cm3_that_lower_it_by": {"a tenth": 1.6e+19, "half": 2.7e+20}, "with_1e20_defects_per_cm3": {"fall_at_300_K_percent": 32, "added_thermal_resistivity_at_300_K_m_K_per_kW": 13, "conductivity_at_300_K_with_part_of_the_scattering_W_per_m_K": {"the change of mass alone": 29.0, "the change of the bonds alone": 28.4}, "other_conductivities_W_per_m_K": {"across c, at 300 K": {"pure": 36.7, "with_defects": 25.0}, "along c, at 300 K": {"pure": 36.6, "with_defects": 24.3}, "at 200 K": {"pure": 71.3, "with_defects": 38.1}, "at 400 K": {"pure": 25.2, "with_defects": 18.9}, "at 600 K": {"pure": 15.9, "with_defects": 13.3}, "with boundaries that limit free paths to 20 nm, at 300 K": {"pure": 12.9, "with_defects": 10.1}, "with boundaries that limit free paths to 100 nm, at 300 K": {"pure": 21.5, "with_defects": 15.0}, "with boundaries that limit free paths to 1000 nm, at 300 K": {"pure": 30.5, "with_defects": 19.9}}, "below_which_half_of_the_heat_is_carried_by_relaxation_times_at_300_K": {"frequency_THz": {"pure": 5.1}, "free_path_nm": {"pure": 51}}, "mean_scattering_rates_of_phonons_at_300_K_per_ns": {"2 THz": {"by_the_defects": 4.6, "by_their_mass_alone": 0.87, "by_their_bonds_alone": 1.2, "in_the_pure_crystal": 35}, "3 THz": {"by_the_defects": 75, "by_their_mass_alone": 7.3, "by_their_bonds_alone": 6.0, "in_the_pure_crystal": 80}, "4 THz": {"by_the_defects": 360, "by_their_mass_alone": 58, "by_their_bonds_alone": 26, "in_the_pure_crystal": 140}, "6 THz": {"by_the_defects": 110, "by_their_mass_alone": 170, "by_their_bonds_alone": 150, "in_the_pure_crystal": 280}, "8 THz": {"by_the_defects": 170, "by_their_mass_alone": 78, "by_their_bonds_alone": 190, "in_the_pure_crystal": 380}, "12 THz": {"by_the_defects": 220, "by_their_mass_alone": 41, "by_their_bonds_alone": 220, "in_the_pure_crystal": 380}}}, "lowest_resonance": {"frequency_THz": 2.6}, "the_guest's_neighbours": [{"to": "3 O", "distance_Å": 2.06, "stretching_constant_eV_per_Å2": 12.0}, {"to": "3 O", "distance_Å": 2.51, "stretching_constant_eV_per_Å2": 2.3}], "Al's_neighbours_in_the_pure_crystal": [{"to": "3 O", "distance_Å": 1.85, "stretching_constant_eV_per_Å2": 6.4}, {"to": "3 O", "distance_Å": 1.97, "stretching_constant_eV_per_Å2": 1.4}], "principal_stiffnesses_against_moving_that_atom_alone_eV_per_Å2": {"Ag": [5.3, 19.2, 19.2], "Al in the pure crystal": [19.9, 22.7, 22.7]}}, "PBEsol": {"mean_conductivity_at_300_K_without_free_carriers_W_per_m_K": {"pure": 35.9, "1e17 per cm³": 35.9, "1e18 per cm³": 35.6, "1e19 per cm³": 33.4, "1e20 per cm³": 24.2, "1e21 per cm³": 10.8}, "defects_per_cm3_that_lower_it_by": {"a tenth": 1.6e+19, "half": 2.7e+20}, "with_1e20_defects_per_cm3": {"fall_at_300_K_percent": 33, "added_thermal_resistivity_at_300_K_m_K_per_kW": 14, "conductivity_at_300_K_with_part_of_the_scattering_W_per_m_K": {"the change of mass alone": 28.3, "the change of the bonds alone": 27.5}, "other_conductivities_W_per_m_K": {"across c, at 300 K": {"pure": 36.1, "with_defects": 24.5}, "along c, at 300 K": {"pure": 35.5, "with_defects": 23.4}, "at 200 K": {"pure": 69.5, "with_defects": 37.1}, "at 400 K": {"pure": 24.7, "with_defects": 18.5}, "at 600 K": {"pure": 15.6, "with_defects": 13.0}, "with boundaries that limit free paths to 20 nm, at 300 K": {"pure": 12.7, "with_defects": 10.0}, "with boundaries that limit free paths to 100 nm, at 300 K": {"pure": 21.2, "with_defects": 14.8}, "with boundaries that limit free paths to 1000 nm, at 300 K": {"pure": 29.9, "with_defects": 19.5}}, "below_which_half_of_the_heat_is_carried_by_relaxation_times_at_300_K": {"frequency_THz": {"pure": 5.0}, "free_path_nm": {"pure": 49}}, "mean_scattering_rates_of_phonons_at_300_K_per_ns": {"2 THz": {"by_the_defects": 7.0, "by_their_mass_alone": 0.97, "by_their_bonds_alone": 1.3, "in_the_pure_crystal": 36}, "3 THz": {"by_the_defects": 67, "by_their_mass_alone": 8.4, "by_their_bonds_alone": 6.9, "in_the_pure_crystal": 81}, "4 THz": {"by_the_defects": 270, "by_their_mass_alone": 71, "by_their_bonds_alone": 38, "in_the_pure_crystal": 140}, "6 THz": {"by_the_defects": 110, "by_their_mass_alone": 140, "by_their_bonds_alone": 170, "in_the_pure_crystal": 280}, "8 THz": {"by_the_defects": 160, "by_their_mass_alone": 73, "by_their_bonds_alone": 180, "in_the_pure_crystal": 360}, "12 THz": {"by_the_defects": 220, "by_their_mass_alone": 38, "by_their_bonds_alone": 210, "in_the_pure_crystal": 380}}}, "lowest_resonance": {"frequency_THz": 2.5}, "the_guest's_neighbours": [{"to": "3 O", "distance_Å": 2.06, "stretching_constant_eV_per_Å2": 11.3}, {"to": "3 O", "distance_Å": 2.53, "stretching_constant_eV_per_Å2": 2.1}], "Al's_neighbours_in_the_pure_crystal": [{"to": "3 O", "distance_Å": 1.86, "stretching_constant_eV_per_Å2": 6.4}, {"to": "3 O", "distance_Å": 1.97, "stretching_constant_eV_per_Å2": 1.6}], "principal_stiffnesses_against_moving_that_atom_alone_eV_per_Å2": {"Ag": [4.7, 17.8, 17.8], "Al in the pure crystal": [19.0, 21.7, 21.7]}}}, "agreement": "At 300 K, 1e20 of these defects per cm³ lower the mean conductivity by 34% in r²SCAN, 32% in HSE06 and 33% in PBEsol. So the methods agree closely on the added resistivity, whose largest value is 1.04 times the smallest. Beside that of the Al that it replaces, the guest's mean stiffness is 34% lower in r²SCAN, 33% lower in HSE06 and 35% lower in PBEsol. In every method the changes of mass and of the bonds scatter about equally. The lowest resonance is at 2.7 THz in r²SCAN, 2.6 THz in HSE06 and 2.5 THz in PBEsol.", "structure": {"host": {"cell_in_Å": {"r²SCAN": {"a": 4.754, "c": 12.98}, "HSE06": {"a": 4.751, "c": 12.973}, "PBEsol": {"a": 4.773, "c": 13.008}}, "sites_in_r²SCAN": [["Al", "12c", 0.0, 0.0, 0.1482], ["O", "18e", 0.3063, 0.0, 0.25]], "starting_structure": "a measured one from the Crystallography Open Database"}, "the_guest's_place_in_r²SCAN_as_fractions_of_the_cell": [0.0, 0.0, 0.108], "nearby_atoms_in_r²SCAN_in_Å_from_the_guest_with_x_along_a_and_y_in_the_plane_of_a_and_b": [["Ag", 0.0, 0.0, 0.0], ["O", 1.13, 1.7, -0.35], ["O", -2.04, 0.13, -0.35], ["O", 0.91, -1.83, -0.35], ["O", 1.56, 0.03, 1.98], ["O", -0.81, 1.34, 1.98], ["O", -0.75, -1.37, 1.98], ["Al", -2.33, 1.34, 1.03], ["Al", 0.0, -2.69, 1.03], ["Al", 2.33, 1.35, 1.03], ["O", -0.92, -1.38, -2.46], ["O", -0.74, 1.49, -2.46], ["O", 1.66, -0.1, -2.46], ["Al", 0.0, 0.0, 3.02], ["Al", -2.41, -1.4, -1.16], ["Al", -0.01, 2.79, -1.16], ["Al", 2.42, -1.39, -1.16], ["O", -1.66, 2.64, -0.32], ["O", 3.11, 0.11, -0.32], ["O", -1.46, -2.75, -0.32]]}, "notes": {"on all the methods": ["These values are for this defect alone, spread at random, with no clusters or precipitates. The higher concentrations may be far more than the crystal can dissolve.", "A charged defect comes with free carriers or with other defects that balance its charge, and their own scattering is left out, as is any heat that carriers conduct. For a shallow dopant, the free carriers can scatter more than the dopant does.", "The charge's pull on the ions is included only within the supercell. In 16 tests in r²SCAN, carrying it on to 11 Å by Coulomb's law typically raised the added resistivity by about 10% (from −4 to +21%), so it's probably a little low here, unless other charges screen that pull. The rates at the lowest frequencies typically rose by half, and at most nearly threefold, while some others fell. In 56 more tests it moved the lowest resonance by over 10% in about a tenth, and at most by a factor of two.", "In r²SCAN the guest has moved 0.5 Å off the site of the Al that it replaces, so it isn't a plain substitution.", "Spin–orbit coupling is left out.", "In r²SCAN, the added resistivity at 1e20 per cm³ changes by 0.34% without the finest mesh of wavevectors, by relaxation times, and by 0.82% if the second neighbours' own force constants come from the strain alone.", "One of the pure crystal's shear moduli can be found from its long waves in two ways, which elasticity requires to agree. As speeds of sound, they differ by 7% in r²SCAN, probably from errors in the supercell's most distant force constants. ", "The pure crystal's own force constants and scattering rates were calculated once beforehand, in 304 core-hours, which the runs below leave out.", "VASP prints its BRMIX warning once in a charged cell's first, rough run, since that starts from neutral atoms' density. That one is harmless."]}, "run_times": ["r²SCAN relaxation in VASP, 2 runs (80 to 160 atoms): 433 to 1,294 s each on 16 vCPUs (AMD EPYC).", "r²SCAN force constants in VASP, 4 runs (80 to 160 atoms): 1,652 to 2,465 s each on 16 vCPUs (AMD EPYC, Intel Xeon).", "the change in the force constants, and the supercell's stability, 4 runs: 2 s each on 4 vCPUs (AMD EPYC, Intel Xeon).", "the T-matrix, and the Boltzmann equation in phono3py, 3 runs: 243 to 1,278 s each on 16 vCPUs (AMD EPYC).", "the scattering's phase shifts, for any resonances, 3 runs: 48 to 53 s each on 16 vCPUs (AMD EPYC).", "HSE06 relaxation in VASP (80 atoms): 592 s on 16 vCPUs (AMD EPYC).", "HSE06 force constants in VASP, 2 runs (80 atoms): 2,758 to 3,600 s each on 16 vCPUs (AMD EPYC, Intel Xeon).", "PBEsol relaxation in VASP (80 atoms): 113 s on 16 vCPUs (Intel Xeon).", "PBEsol force constants in VASP (80 atoms): 749 s on 16 vCPUs (AMD EPYC)."]}